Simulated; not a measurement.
{"formula": "TiS2", "space_group": "P-3m1", "property": "relaxed structure and ground state", "method": {"name": "HSEsol", "program": "dft", "in_general": "The crystal is relaxed with density functional theory in a plane-wave PAW code, using HSEsol, a hybrid of PBEsol with a quarter of exact exchange at short range, with spin. DFT starts from a learned potential's guess (PET-MAD or PET-OMat) where that lies near the starting structure, and from the starting structure too where the guess goes far. A few collinear magnetic orders are tried wherever a moment survives, and the relaxation keeps the starting symmetry unless such an order lowers it. All this is at 0 K, for perfectly ordered crystals, without zero-point energy, spin–orbit coupling, a Hubbard U or long-range dispersion forces. Here r²SCAN relaxes each crystal first and searches its magnetic orders. HSEsol then relaxes it again on a coarser k-mesh, and its energy is corrected to the usual mesh by the change that r²SCAN shows between the two. In HSE06, where we tested it, that leaves an error of about 2 meV per atom in an insulator, and up to 20 in a metal. Where both functionals give a crystal no moments and a gap of over 0.15 eV, and r²SCAN shows that the coarser mesh displaces its structure, that is corrected in the same way.", "caveats": ["HSEsol keeps HSE06's screening length, which HSE06's authors chose partly by its agreement with 13 solids' measured band gaps, and this crystal may have been among them."]}, "structure": {"cell": {"a": 3.376, "c": 5.83}, "sites": [["Ti", "1a", 0, 0, 0], ["S", "2d", "1/3", "2/3", 0.2393]], "relaxed_in": "HSEsol", "starting_structure": "a measured one from the Crystallography Open Database", "before_relaxation": {"space_group": "P-3m1", "cell": {"a": 3.412, "c": 5.695}, "sites": [["Ti", "1a", 0, 0, 0], ["S", "2d", "1/3", "2/3", 0.25]]}}, "values": {"volume_Å3_per_atom": 19.18, "density_g_per_cm3": 3.23, "formation_energy_eV_per_atom": -1.495, "band_gap_eV": 0.47, "least_direct_gap_eV": 1.05, "magnetic_order": "none"}, "measured": ["Measured at an unlisted temperature: a = 3.412 Å and c = 5.695 Å (Ehrlich, Zeitschrift für anorganische und allgemeine Chemie 260, 1, 1949; COD 1537865). The relaxed volume is 0.2% larger. In the measured cell, the relaxed fractional coordinates put every atom within 0.07 Å of its measured place."], "notes_on_the_results": {"notes": ["Relaxed TiS₂: space group P-3m1, 3 atoms in the primitive cell, 19.18 Å³ per atom, 3.23 g/cm³", "Neighbours: Ti has 6 S at 2.40 Å [TiS₆ octahedron]. S has 3 Ti at 2.40 Å. The shortest Ti–Ti distance is 3.38 Å.", "The strongest bonds, judged by their lengths, form layers, and the shortest contact between those is S–S at 3.61 Å.", "Formation energy: −1.495 eV per atom, from ω-Ti (space group P6/mmm, ferrimagnetic in the lowest state that our search found in HSEsol, unlike the real metal; HSEsol puts this form 27 meV per atom lower than hcp Ti) and orthorhombic S₈ (space group Fddd).", "Magnetism: no moments. No lower state with moments came from a search in r²SCAN, or from a start with high spins in HSEsol.", "r²SCAN had relaxed the crystal to 20.20 Å³ per atom.", "Band gap (HSEsol): 0.47 eV, indirect, from Γ to L. The least direct gap is 1.05 eV, at Γ. On this structure r²SCAN's gap is 0.09 eV, and its least direct gap is 0.59 eV."]}, "run_times": {"this_calculation": ["r²SCAN single point, 9 runs: from 3 s (3 atoms, 196 k-points, spin-polarised) to 8 s (3 atoms, 4,608 k-points) on 4 vCPUs (AMD EPYC), summing to 36 s.", "r²SCAN relaxation, 2 runs (3 atoms): 5 s (375 k-points, 7 steps) and 5 s (847 k-points, 3 steps) on 4 vCPUs (AMD EPYC).", "HSEsol single point, 5 runs (3 atoms): from 5 s (288 k-points) to 25 s (196 k-points, spin-polarised) on 16 vCPUs, summing to 78 s.", "PBEsol+U single point (3 atoms, 75 k-points, spin-polarised): 2 s on 4 vCPUs (AMD EPYC).", "HSEsol relaxation (3 atoms, 196 k-points, 7 steps): 79 s on 16 vCPUs (AMD EPYC).", "r²SCAN single point with band energies, 2 runs (3 atoms, 972 k-points): 3 s (bands at 21 k-points) and 7 s (bands at 401 k-points) on 4 vCPUs (AMD EPYC).", "HSEsol single point with band energies (3 atoms, 288 k-points, bands at 1 k-point): 10 s on 16 vCPUs (AMD EPYC).", "Together these used 48 vCPU-minutes."]}}